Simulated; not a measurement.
{"series": "Ir(CH2CHCH2)(CO)3* → Ir(CH2CCH2)(CO)3* + H* on Ir(211)", "what_changes": "the layer that covers the face", "about": "These values are gathered from the members' own records, and the series may have further members that aren't given here. A pair of members is compared in the methods that have both. The methods disagree on it if two put it in opposite orders, each by more than any stated margin, and it's otherwise too close to tell if one is within that margin. Signs are counted likewise. A percentage is null where the mean size is within the margin. Agreement between methods doesn't show that they're right.", "quantities": [{"quantity": "the top above the free molecule, in eV", "methods_and_checks": ["Plane-wave PAW DFT. rev-vdW-DF2 made the structures and vibrations, from starts that learned potentials proposed, and r²SCAN+rVV10, optB88-vdW and RPBE are single points on those structures. optB88-vdW is close kin to rev-vdW-DF2, so their agreement shows little. RPBE has no dispersion, so it binds large fragments too weakly, to the slab and to each other. A star marks what is adsorbed. Energies are electronic, with no zero-point energy unless they say so. PET-MAD ran with D3 dispersion. A covered cell keeps its whole layer, and no barrier to getting through that is counted. Against 15 barriers of small molecules on Ru, Rh, Ir and NiAl, derived from measurements (three are those of functionals that match molecular beams, one of them RPBE), the mean absolute error was 0.41 eV (46% of the mean size) in rev-vdW-DF2, 0.50 (55%) in r²SCAN+rVV10, 0.35 (39%) in optB88-vdW and 0.16 (18%) in RPBE. On average rev-vdW-DF2 put the 7 from the gas 0.56 eV (77%) too low, the 5 splittings on the surface 0.29 eV (31%) too low and the 3 recombinations 0.28 eV (22%) too high. In rev-vdW-DF2, 29 differences between them of over 0.2 eV (0.87 on average) were 58% off, and 86% had the right sign. So rev-vdW-DF2 missed our pass mark (0.2 eV and 25%, with differences under 50% off and 85% right in sign). RPBE met it. Trends between faces are barely tested. No measured case had a halogen, a precursor or a large ligand, or was on Mo or a silicide. That check is of clean faces. Among spectators only two values were checked, water's binding among O on Ru and CO's barrier to burning among O on Rh (with 0.44 of a layer, against the measured 0.5), and the mean absolute error was 0.18 eV (20% of the mean size) in rev-vdW-DF2, 0.33 (37%) in r²SCAN+rVV10, 0.18 (21%) in optB88-vdW and 0.27 (30%) in RPBE. These are too few for a pass."], "members": [{"member": "none", "rev-vdW-DF2": -3.94, "r²SCAN+rVV10": -4.69, "optB88-vdW": -3.78, "RPBE": -1.67}, {"member": "CH2CHCH2*, 4 in the cell, or 2.2 a nm²", "note": "Its own record lists doubts.", "rev-vdW-DF2": -3.11, "r²SCAN+rVV10": -3.76, "optB88-vdW": -2.97, "RPBE": 0.13}, {"member": "H*, 10 in the cell, or 5.5 a nm²", "note": "Its own record lists doubts.", "rev-vdW-DF2": -2.85, "r²SCAN+rVV10": -3.57, "optB88-vdW": -2.66, "RPBE": -0.42}, {"member": "CO*, 14 in the cell, or 7.7 a nm²", "note": "Its own record lists doubts.", "rev-vdW-DF2": -2.58, "r²SCAN+rVV10": -3.29, "optB88-vdW": -2.52, "RPBE": 0.85}, {"member": "NH*, 14 in the cell, or 7.7 a nm²", "note": "Its own record lists doubts.", "rev-vdW-DF2": -2.49, "r²SCAN+rVV10": -3.26, "optB88-vdW": -2.37, "RPBE": 0.23}, {"member": "O*, 14 in the cell, or 7.7 a nm²", "note": "Its own record lists doubts.", "rev-vdW-DF2": -1.47, "r²SCAN+rVV10": -2.33, "optB88-vdW": -1.29, "RPBE": 1.56}], "agreement": {"margin": 0.05, "all methods but RPBE": {"on_each_member's_sign": {"agree": 6, "disagree": 0}, "on_each_pair's_order": {"agree": 14, "disagree": 0, "too_close_to_tell": 1}}, "all methods": {"on_each_member's_sign": {"agree": 2, "disagree": 4}, "on_each_pair's_order": {"agree": 13, "disagree": 2}}, "r²SCAN+rVV10 against rev-vdW-DF2": {"on_each_member's_sign": {"agree": 6, "disagree": 0}, "on_each_pair's_order": {"agree": 14, "disagree": 0, "too_close_to_tell": 1}, "mean_difference": -0.743, "mean_absolute_difference_as_percent_of_the_mean_size": 27.1, "mean_absolute_difference_in_changes_between_members_as_percent_of_their_mean_size": 8.7}, "optB88-vdW against rev-vdW-DF2": {"on_each_member's_sign": {"agree": 6, "disagree": 0}, "on_each_pair's_order": {"agree": 15, "disagree": 0}, "mean_difference": 0.142, "mean_absolute_difference_as_percent_of_the_mean_size": 5.2, "mean_absolute_difference_in_changes_between_members_as_percent_of_their_mean_size": 5.9}, "RPBE against rev-vdW-DF2": {"on_each_member's_sign": {"agree": 2, "disagree": 4}, "on_each_pair's_order": {"agree": 13, "disagree": 2}, "mean_difference": 2.85, "mean_absolute_difference_as_percent_of_the_mean_size": 104.1, "mean_absolute_difference_in_changes_between_members_as_percent_of_their_mean_size": 59.0}}}]}